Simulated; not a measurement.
{"formula": "Li4PtTiO6", "space_group": "C2", "property": "effective masses", "method": {"name": "r²SCAN without spin–orbit coupling or phonons, as the bare bands' conductivity masses, averaged over each edge's carriers at 300 K", "program": "The DFT code and BoltzTraP2 26.3.1"}, "notes": ["A carrier's mass is the harmonic mean over directions.", "The distance to the next band is the least at one k-point, among the states within 0.1 eV of the edge.", "Spin–orbit coupling on its heavy atoms can change the masses markedly.", "Coordinates of k are in the reciprocal axes of the conventional cell.", "The remaining notes are on the crystal's structure and ground state.", "In our tests on compounds of Rh, Ir, Pd, Pt or Au with oxygen or a halogen, the gap in r²SCAN was typically 30 to 50% narrower than HSE06's, which may itself be too wide."], "caution": "Some of these results are doubtful; see the notes after them.", "values": {"electron_mass_mₑ": 4.6, "electron_masses_by_direction_mₑ": {"at 3° from a": 3.1, "along b": 5.1, "at 3° from the normal to the ab plane": 7.9}, "electron_density_of_states_mass_mₑ": 12, "effective_density_of_conduction_states_at_300_K_per_cm3": 1.1e+21, "conduction_bottom_at": "near k = (0.25, 1, 0.29)", "distance_to_the_next_conduction_band_eV": 0.01, "hole_mass_mₑ": 3.4, "hole_masses_by_direction_mₑ": {"at 6° from the normal to the ab plane": 2.4, "along b": 4.1, "at 6° from a": 4.9}, "hole_density_of_states_mass_mₑ": 3.6, "effective_density_of_valence_states_at_300_K_per_cm3": 1.7e+20, "valence_top_at": "zone-boundary point k = (0, 1, 0)", "distance_to_the_next_valence_band_eV": 0.29}, "structure": {"cell": {"a": 5.071, "b": 8.776, "c": 5.113, "beta": 109.34}, "sites": [["Li", "2a", 0, 0, 0], ["Li", "2a", 0, 0.319, 0], ["Li", "2a", 0, 0.6524, 0], ["Li", "2b", 0, 0.1582, 0.5], ["Pt", "2b", 0, 0.4911, 0.5], ["Ti", "2b", 0, 0.825, 0.5], ["O", "4c", 0.2307, 0.662, 0.7358], ["O", "4c", 0.2421, 0.8295, 0.2679], ["O", "4c", 0.2455, 0.9815, 0.7336]], "relaxed_in": "r²SCAN", "starting_structure": "a calculated one from the Open Quantum Materials Database"}, "ground_state": {"method": "r²SCAN", "program": "dft", "energy_above_hull_meV_per_atom": 15, "magnetic_order": "none"}, "notes_on_the_results": {"on_the_method": {"known_error": "We have no test on bands as narrow as its electrons' and holes', whose masses depend strongly on the functional, and whose real carriers often hop as small polarons."}}, "run_times": {"this_property": ["r²SCAN single point with band energies, 3 runs (12 atoms, 84 k-points): from 4 s (bands at 1 k-point) to 22 s (bands at 150 k-points) on 4 vCPUs, summing to 31 s.", "r²SCAN single point with band energies, 3 runs (12 atoms, 84 k-points): from 16 s (bands at 300 k-points) to 20 s (bands at 320 k-points) on 16 vCPUs (Intel Xeon), summing to 52 s.", "BoltzTraP2, band interpolation and Boltzmann transport (12 atoms, 6 bands, 448 irreducible k-points): 13 s on 4 vCPUs (AMD EPYC).", "Together these used 17 vCPU-minutes."]}}